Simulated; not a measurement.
{"formula": "Sc3RuIn3Si2", "space_group": "P-62m", "property": "Mössbauer parameters", "of": {"nucleus": "99Ru"}, "method": {"name": "r²SCAN", "program": "dft", "known_error": "In our tests its isomer shifts missed 11 measured ones by 0.06 mm/s on average, of a range of 1.9."}, "notes": ["The parameters are for atoms at rest. Velocities are for the γ ray of 89.4 keV. The coupling is eQVzz, for the excited level's tabulated quadrupole moment Q of +231 mb (Stone, IAEA, INDC(NDS)-0833, 2021).", "The isomer shift is against Ru metal, from the density at the nucleus by a straight line that is fitted to the measured shifts of 11 sites. Four of those are complex ions, which we calculated in salts of our own choice. We haven't compared this nucleus's calculated couplings with measured ones.", "Spin–orbit coupling is left out, which can move the gradients at and beside In. In our tests it moved some heavy elements' by next to nothing, and Bi's in Bi₂Se₃ by over half."], "values": {"sites": {"Ru": {"isomer_shift_mm_per_s": -0.43, "quadrupole_coupling_mm_per_s": 0.35, "Vzz_1e21_V_per_m2": 4.56, "asymmetry": 0, "Vzz_axis": "along c"}}}, "structure": {"cell": {"a": 7.016, "c": 4.126}, "sites": [["Sc", "3f", 0.4055, 0, 0], ["Ru", "1a", 0, 0, 0], ["In", "3g", 0.7475, 0, 0.5], ["Si", "2d", "1/3", "2/3", 0.5]], "relaxed_in": "r²SCAN", "starting_structure": "a guess, made by putting other elements into a known structure and scaling its cell"}, "ground_state": {"method": "r²SCAN", "program": "dft", "energy_above_hull_meV_per_atom": 153, "magnetic_order": "none"}, "notes_on_the_results": {"notes": ["By Löwdin's projections, Ru's d orbitals hold 7.65 electrons, and dxy + dx²−y² − (dxz + dyz)/2 − dz² is +0.09, with z along the axis of Vzz. These counts move charge from anions to cations, so they compare only between sites with like neighbours, and to about 0.03 electron. A positive imbalance makes Vzz more positive, but uneven p orbitals, which aren't counted, often outweigh it."]}, "run_times": {"this_property": ["r²SCAN single point with electric field gradients (9 atoms, 2,880 k-points): 18 s on 16 vCPUs (AMD EPYC).", "r²SCAN single point with electric field gradients (9 atoms, 1,296 k-points): 20 s on 4 vCPUs (AMD EPYC).", "r²SCAN single point (9 atoms, 588 k-points): 14 s on 4 vCPUs (AMD EPYC).", "Together these used 7.1 vCPU-minutes."]}}